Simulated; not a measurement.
{"material": "ZrO2 with Si on 6.25% of the cation sites, as a (001) film at -2% biaxial strain", "series": ["Fluorite oxides with 2 Si on cation sites, in a cell of 32 formula units, as a (001) film at -2% strain: the host changes", "ZrO2 with 2 Si on cation sites, in a cell of 32 formula units, as a (001) film: the strain changes", "ZrO2 with 2 X on cation sites, in a cell of 32 formula units, as a (001) film at -2% strain: the element X changes", "ZrO2 with n Si on cation sites, in a cell of 32 formula units, as a (001) film at -2% strain: the number n changes"], "method": "Plane-wave PAW DFT in our DFT code, with static nuclei, in a neutral periodic cell of 32 formula units, Zr30Si2O64. Structures were searched with the learned potential PET-MAD, which also proposed the steps, and relaxed on r²SCAN+rVV10's forces at the k-point (¼, ¼, ¼). Values in r²SCAN, PBEsol and LDA are each relaxed again in that functional, on its own lattice, and HSE06's are single points on the r²SCAN+rVV10 structures. Energies, gaps and charges are taken on four k-points that include Γ, after a search for lower electronic states, which also tries spin in the main method, and in the others if the gap is narrow. A gap is between the last filled and the first empty level there, a defect's included. The smooth cutoff is centred at 570 eV, or 510 eV in HSE06. The film is a bulk cell with no surfaces, whose plane is held at this strain from the same composition's stress-free polar phase (positive is tensile). It can stretch and shear out of that plane. The polar phase's long axis is a, its polar and spacer layers alternate along b, and its polar axis is c. Space groups are those of the pure oxides. The starting state was tested for a plateau by relaxing its atoms further, towards 0.001 eV/Å, and then its cell if they moved, and any fall of over 0.5 meV per formula unit was kept. The reversed states and any minimum on a route weren't tested so. The cations are in one fixed quasi-random arrangement. Coordinations are Hoppe's effective ones, with their weighted bond lengths. The dopants' and vacancies' sites aren't searched again in the reversed state, so it can differ in energy. Uniform reversal is a climbing elastic band on which the rows of anions along c are held in step, as is the ions' net shift along a and b. The atoms are otherwise free. A barrier is its top over the starting state. That top wasn't tested for a second unstable direction, so a lower way may lie beside it. The polarisation is half the charge that a reversal moves along c, by Berry phases. Those phases, and the images' and the reversed state's energies, are at (¼, ¼, ¼). The steepest slope is the field along c at which the band's own path would run downhill throughout. Nothing is relaxed in a field, so it only estimates the intrinsic coercive field. Real films switch by nuclei and moving walls, at lower fields. The free path holds no atoms, and its barrier depends on the cell's size. It was searched with PET-MAD, on which its way between the saddles rests. The other methods have only the saddle that is highest in the main one.", "known_errors": ["The checks against measurements give mean differences, for r²SCAN+rVV10 unless another method is named. Our marks were set beforehand. A value's is in brackets, and changes between compositions or stresses have to be within 50% of their size, with 80% going the right way.", "The polarisation by the tetragonal route, against spontaneous ones inferred from Y-doped HfO2 films: 12% off on 3 values (mark 20%). This met our marks.", "That polarisation, against √3 times the remanent one of (111) HfO2 films with Ce, Y or Zr: 2.1 times as large on 5 values (mark 20%); the changes are 46% off; 2 of 2 go the right way. This missed our marks. A remanent value counts only the part of a film that is polar and switches.", "The steepest slope of a uniform reversal's energy against its polarisation, on the route where it's least, against the coercive fields along c of (111) HfO2 films with Ce, Y or Zr: 7.7 times as large on 5 values (mark 50%). This missed our marks. Films switch by nuclei and moving walls.", "Barriers have no measured values. Other dopants weren't checked, nor the effects of vacancies or strain.", "VASP's r²SCAN+rVV10 differs by 4% on 22 barriers (of 74 meV per formula unit on average).", "In undoped crystals, on 24 barriers (of 106 meV per formula unit on average), the differences from the RPA are 5% for r²SCAN+rVV10, 7% for r²SCAN, 5% for PBEsol, 9% for LDA and 12% for HSE06.", "The free path is searched twice, the second time harder, and the lower sound one is kept. ", "Our DFT code warns that the Berry phases' mesh is coarse, but 2×2×4 k-points changed 15 polarisations by 0.3% at most.", "Another quasi-random arrangement of the dopants changed 48 uniform barriers by 11% on average, and 37 meV per formula unit at most."], "doubts": ["Some of these results are doubtful; see the notes after them."], "starting_state": {"r²SCAN+rVV10": {"a_b_c_A": [5.2, 4.948, 5.126], "angles_deg": [90.1, 90.8, 90.0], "volume_per_cation_site_A3": 32.97, "by_element": {"Si": {"coordination": 4.9, "bond_A": 1.735, "bader_charge_e": 3.31}, "Zr": {"coordination": 6.5, "bond_A": 2.122, "bader_charge_e": 2.69}, "O": {"coordination": 3.1, "bond_A": 2.074, "bader_charge_e": -1.36}}, "mean_anion_shifts_from_fluorite_A": {"tetragonal_along_a": 0.366, "polar_along_c": 0.234, "antipolar_along_c": 0.235}, "mean_stress_in_the_plane_GPa": -8.5}, "gap_eV": {"r²SCAN+rVV10": 4.18, "HSE06": 5.32}}, "uniform_reversal": {"by the tetragonal structure": {"motion": "The threefold oxygens go back through their fluorite sites, and the same layers end polar.", "barrier_meV_per_formula_unit": {"r²SCAN+rVV10": 28.3, "r²SCAN": 30.0, "PBEsol": 31.2, "LDA": 29.5, "HSE06": 28.3}, "polarisation_uC_per_cm2": {"r²SCAN+rVV10": 50.5, "r²SCAN": 49.0, "PBEsol": 50.8, "LDA": 52.2}, "steepest_slope_as_a_field_there_and_back_MV_per_cm": {"r²SCAN+rVV10": [17.1, 17.1], "r²SCAN": [16.1, 16.7], "PBEsol": [15.3, 10.9], "LDA": [18.0, 14.4]}, "reversed_state's_energy_meV_per_formula_unit": {"r²SCAN+rVV10": 6.8, "r²SCAN": 12.2, "PBEsol": 12.8, "LDA": 12.7}, "r²SCAN+rVV10": {"tetragonal_minimum": "yes", "note": "A structure on the way lies below both polar states, so they're only metastable against it.", "anions'_mean_travel_against_the_cations_A": 0.516, "effective_charge_of_an_anion_over_that_travel_e": -2.01, "images": {"charge_switched_uC_per_cm2": [0.0, 5.9, 13.2, 20.2, 29.2, 38.2, 46.1, 58.1, 70.3, 82.9, 90.8, 96.6, 101.1], "energy_meV_per_formula_unit": [0.0, 4.1, 8.6, -0.9, -22.4, -44.1, -52.1, -31.6, 10.4, 28.7, 23.9, 16.9, 6.8], "largest_force_left_eV_per_A": 0.03}}, "top": {"r²SCAN+rVV10": {"a_b_c_A": [5.2, 4.948, 5.12], "angles_deg": [89.3, 89.3, 90.0], "volume_per_cation_site_A3": 32.92, "by_element": {"Si": {"coordination": 4.6, "bond_A": 1.764, "bader_charge_e": 3.29}, "Zr": {"coordination": 6.4, "bond_A": 2.116, "bader_charge_e": 2.69}, "O": {"coordination": 3.0, "bond_A": 2.074, "bader_charge_e": -1.36}}, "mean_anion_shifts_from_fluorite_A": {"tetragonal_along_a": 0.353, "polar_along_c": -0.184, "antipolar_along_c": -0.183}, "mean_stress_in_the_plane_GPa": -8.6}, "gap_eV": {"r²SCAN+rVV10": 4.39, "HSE06": 5.55}}}, "with the layers changing roles": {"motion": "The spacer layers turn polar as the polar ones turn into spacers. Halfway is the Pbcn structure, or the tetragonal one where the antipolar shift vanishes.", "barrier_meV_per_formula_unit": {"r²SCAN+rVV10": 10.8, "r²SCAN": 13.5, "PBEsol": 9.3, "HSE06": 12.3}, "polarisation_uC_per_cm2": {"r²SCAN+rVV10": 40.4, "r²SCAN": 38.7, "PBEsol": 41.6}, "steepest_slope_as_a_field_there_and_back_MV_per_cm": {"r²SCAN+rVV10": [5.9, 10.8], "r²SCAN": [6.9, 9.9], "PBEsol": [4.2, 7.2]}, "reversed_state's_energy_meV_per_formula_unit": {"r²SCAN+rVV10": -4.8, "r²SCAN": -3.8, "PBEsol": 4.5}, "antipolar_shift_near_halfway_A": {"r²SCAN+rVV10": 0.02, "r²SCAN": 0.02, "PBEsol": 0.03}, "r²SCAN+rVV10": {"note": "A structure on the way lies below both polar states, so they're only metastable against it.", "anions'_mean_travel_against_the_cations_A": 0.41, "effective_charge_of_an_anion_over_that_travel_e": -2.03, "images": {"charge_switched_uC_per_cm2": [0.0, 7.0, 16.7, 23.1, 30.4, 36.9, 41.6, 45.8, 50.6, 57.4, 66.1, 74.7, 80.7], "energy_meV_per_formula_unit": [0.0, 6.0, 10.7, 6.7, -7.1, -20.7, -26.8, -26.3, -21.6, -15.0, -7.3, -3.2, -4.8], "largest_force_left_eV_per_A": 0.03}}, "top": {"r²SCAN+rVV10": {"a_b_c_A": [5.2, 4.948, 5.114], "angles_deg": [90.7, 89.7, 90.0], "volume_per_cation_site_A3": 32.89, "by_element": {"Si": {"coordination": 4.8, "bond_A": 1.773, "bader_charge_e": 3.3}, "Zr": {"coordination": 6.3, "bond_A": 2.116, "bader_charge_e": 2.69}, "O": {"coordination": 3.0, "bond_A": 2.074, "bader_charge_e": -1.36}}, "mean_anion_shifts_from_fluorite_A": {"tetragonal_along_a": 0.343, "polar_along_c": 0.146, "antipolar_along_c": 0.159}, "mean_stress_in_the_plane_GPa": -8.0}, "gap_eV": {"r²SCAN+rVV10": 4.5, "HSE06": 5.65}}}, "across the cation planes": {"motion": "The threefold oxygens go on through a plane of cations, by the Pbcm structure. That moves charge the opposite way to the other two routes.", "barrier_meV_per_formula_unit": {"r²SCAN+rVV10": 138.4, "r²SCAN": 148.7, "PBEsol": 129.7, "LDA": 123.6, "HSE06": 164.7}, "polarisation_uC_per_cm2": {"r²SCAN+rVV10": 77.6, "r²SCAN": 78.8, "PBEsol": 77.7, "LDA": 77.8}, "steepest_slope_as_a_field_there_and_back_MV_per_cm": {"r²SCAN+rVV10": [25.6, 14.4], "r²SCAN": [30.2, 15.0], "PBEsol": [19.5, 14.9], "LDA": [15.9, 15.5]}, "reversed_state's_energy_meV_per_formula_unit": {"r²SCAN+rVV10": -4.3, "r²SCAN": -1.4, "PBEsol": 0.9, "LDA": 1.2}, "r²SCAN+rVV10": {"anions'_mean_travel_against_the_cations_A": 0.802, "effective_charge_of_an_anion_over_that_travel_e": -1.99, "images": {"charge_switched_uC_per_cm2": [0.0, 9.8, 21.8, 37.9, 54.7, 77.3, 95.5, 115.0, 133.1, 145.6, 155.1], "energy_meV_per_formula_unit": [0.0, 12.2, 69.8, 97.1, 122.0, 138.5, 122.2, 82.3, 29.5, 4.0, -4.3], "largest_force_left_eV_per_A": 0.06}}, "top": {"r²SCAN+rVV10": {"a_b_c_A": [5.2, 4.948, 5.094], "angles_deg": [89.3, 89.9, 90.0], "volume_per_cation_site_A3": 32.76, "by_element": {"Si": {"coordination": 4.4, "bond_A": 1.709, "bader_charge_e": 3.29}, "Zr": {"coordination": 6.1, "bond_A": 2.116, "bader_charge_e": 2.67}, "O": {"coordination": 2.8, "bond_A": 2.054, "bader_charge_e": -1.35}}, "mean_anion_shifts_from_fluorite_A": {"tetragonal_along_a": 0.371, "polar_along_c": 0.632, "antipolar_along_c": 0.594}, "mean_stress_in_the_plane_GPa": -4.5}, "gap_eV": {"r²SCAN+rVV10": 4.31, "HSE06": 5.4}}}}, "easiest_uniform_route": {"r²SCAN+rVV10": "with the layers changing roles", "r²SCAN": "with the layers changing roles", "PBEsol": "with the layers changing roles", "HSE06": "with the layers changing roles"}, "lowest_free_path_found": {"search": "PET-MAD relaxed 14 paths, towards 3 reversed states. The one that was kept, by its r²SCAN+rVV10 top, began as the route with the layers changing roles, taken as a moving front. It has 3 high summits in PET-MAD, of which r²SCAN+rVV10 refined 1.", "barrier_meV_per_formula_unit": {"r²SCAN+rVV10": 1.5, "r²SCAN": 3.2, "PBEsol": 6.0, "HSE06": 3.0}, "PET-MAD": {"deepest_well_on_the_way_under_both_polar_states_meV_per_formula_unit": 44}, "r²SCAN+rVV10": {"barrier_eV_per_cell": 0.05, "barrier_over_the_lowest_uniform_one": 0.14, "rows_of_oxygen_at_the_top": {"under a fifth of the way": 15, "on their way": 0, "over four fifths of the way": 1}}, "top": {"r²SCAN+rVV10": {"a_b_c_A": [5.2, 4.948, 5.117], "angles_deg": [90.5, 90.3, 90.0], "volume_per_cation_site_A3": 32.91, "by_element": {"Si": {"coordination": 4.9, "bond_A": 1.755, "bader_charge_e": 3.29}, "Zr": {"coordination": 6.5, "bond_A": 2.122, "bader_charge_e": 2.69}, "O": {"coordination": 3.1, "bond_A": 2.08, "bader_charge_e": -1.36}}, "mean_anion_shifts_from_fluorite_A": {"tetragonal_along_a": 0.369, "polar_along_c": 0.234, "antipolar_along_c": 0.247}, "mean_stress_in_the_plane_GPa": -8.0}, "gap_eV": {"r²SCAN+rVV10": 4.24, "HSE06": 5.38}}}, "r²SCAN+rVV10_structure_at_the_top_with_the_layers_changing_roles": {"cell_A": [[10.4, 0.0, 0.0], [0.0, 9.895, 0.0], [0.048, -0.122, 10.227]], "fractional_positions": {"Si": "0.0216 0.9855 0.0032; 0.2231 0.4977 0.2639", "Zr": "0.0115 0.0078 0.5078; 0.9952 0.2331 0.2456; 0.9880 0.2396 0.7662; 0.0153 0.5035 0.0102; 0.0048 0.5011 0.5068; 0.9985 0.7520 0.2605; 0.9896 0.7521 0.7622; 0.2429 0.0090 0.2525; 0.2382 0.9979 0.7607; 0.2629 0.2658 0.0223; 0.2576 0.2449 0.5071; 0.2313 0.5058 0.7499; 0.2622 0.7431 0.0062; 0.2559 0.7324 0.4896; 0.5001 0.0040 0.0089; 0.5081 0.0060 0.5013; 0.4978 0.2555 0.2614; 0.4805 0.2450 0.7555; 0.5166 0.5132 0.0010; 0.5158 0.5007 0.5054; 0.4952 0.7432 0.2530; 0.4801 0.7425 0.7445; 0.7420 0.0038 0.2512; 0.7298 0.0105 0.7552; 0.7544 0.2488 0.0035; 0.7657 0.2414 0.5036; 0.7488 0.5046 0.2531; 0.7412 0.5118 0.7550; 0.7601 0.7567 0.0073; 0.7603 0.7465 0.5068", "O": "0.1524 0.1451 0.1400; 0.1114 0.1364 0.3859; 0.1405 0.1376 0.6404; 0.0739 0.1099 0.9002; 0.0928 0.3980 0.1672; 0.1821 0.3994 0.3969; 0.0806 0.3897 0.6534; 0.1599 0.3820 0.8996; 0.1708 0.6234 0.1475; 0.1044 0.6230 0.3771; 0.1352 0.6407 0.6301; 0.1075 0.6356 0.8875; 0.0799 0.8966 0.1343; 0.1574 0.8795 0.3851; 0.0766 0.8973 0.6592; 0.1551 0.8884 0.9094; 0.3985 0.1398 0.1310; 0.3594 0.1088 0.3807; 0.3868 0.1104 0.6306; 0.3373 0.1265 0.8846; 0.3287 0.3944 0.1795; 0.4265 0.3414 0.4300; 0.3266 0.3537 0.6668; 0.4179 0.3604 0.9204; 0.4132 0.6461 0.1068; 0.3408 0.5983 0.3498; 0.3833 0.6097 0.6158; 0.3553 0.6149 0.8713; 0.3419 0.8807 0.1415; 0.4125 0.8468 0.4089; 0.3211 0.8500 0.6510; 0.4057 0.8682 0.8925; 0.6478 0.1359 0.1305; 0.6117 0.1358 0.3773; 0.6354 0.1431 0.6270; 0.5904 0.1397 0.8826; 0.5879 0.3980 0.1589; 0.6722 0.3926 0.4094; 0.5765 0.4041 0.6715; 0.6722 0.4049 0.9129; 0.6552 0.6354 0.1293; 0.6071 0.6336 0.3775; 0.6377 0.6396 0.6273; 0.6068 0.6491 0.8761; 0.5849 0.8958 0.1602; 0.6665 0.8954 0.4117; 0.5731 0.8995 0.6615; 0.6649 0.9059 0.9185; 0.9144 0.0886 0.1110; 0.8637 0.1090 0.3780; 0.8889 0.1115 0.6320; 0.8345 0.1375 0.8666; 0.8396 0.3433 0.1648; 0.9245 0.3490 0.4080; 0.8314 0.3580 0.6592; 0.9150 0.3666 0.9127; 0.9059 0.6097 0.1394; 0.8576 0.6125 0.3865; 0.8907 0.6159 0.6364; 0.8585 0.6287 0.8851; 0.8309 0.8423 0.1768; 0.9185 0.8535 0.4184; 0.8252 0.8531 0.6716; 0.9192 0.8827 0.9243"}}, "notes_on_the_results": {"doubts": ["In r²SCAN+rVV10 the band by the tetragonal structure passes through a structure 52 meV per formula unit below both polar states. The barrier that is given counts from the start, and the climb out of that structure is larger.", "In LDA, the reversed state of the route with the layers changing roles relaxed to a structure nearer to the tetragonal phase. It ended 0.20 Å rms from the pure tetragonal phase, with 0 atoms over 0.7 Å from its sites, and 11% of the way to the monoclinic phase.", "In r²SCAN+rVV10 the band with the layers changing roles passes through a structure 22 meV per formula unit below both polar states. The barrier that is given counts from the start, and the climb out of that structure is larger.", "In LDA no saddle was found near the free path's top, so it has no value there.", "In PET-MAD the free path passes through a structure 44 meV per formula unit below both polar states. The barrier that is given counts from the start, and the climb out of that structure is larger."]}, "run_times": ["tighter r²SCAN+rVV10 relaxations of the phases in our DFT code, 6 runs (96 atoms): 46 to 234 s each on 8 vCPUs (AMD EPYC, Intel Xeon).", "one route's r²SCAN+rVV10 relaxations and elastic bands in our DFT code, with starts and steps from PET-MAD, 4 runs (96 atoms): 1,015 to 2,906 s each on 8 vCPUs (Intel Xeon).", "a search for paths with PET-MAD, and its r²SCAN+rVV10 saddles in our DFT code, 2 runs (96 atoms): 804 to 2,076 s each on 16 vCPUs (AMD EPYC, Intel Xeon).", "r²SCAN+rVV10 single points in our DFT code, with a search for lower electronic states and Bader charges (96 atoms): 3,994 s on 8 vCPUs (Intel Xeon).", "the phases, bands and saddle relaxed again in r²SCAN, in our DFT code, with steps from PET-MAD (96 atoms): 1,965 s on 8 vCPUs (Intel Xeon).", "tighter r²SCAN relaxations of the phases in our DFT code (96 atoms): 327 s on 8 vCPUs (Intel Xeon).", "r²SCAN single points in our DFT code, with a search for lower electronic states (96 atoms): 637 s on 8 vCPUs (Intel Xeon).", "the phases, bands and saddle relaxed again in PBEsol, in our DFT code, with steps from PET-MAD (96 atoms): 1,412 s on 8 vCPUs (Intel Xeon).", "tighter PBEsol relaxations of the phases in our DFT code (96 atoms): 119 s on 8 vCPUs (AMD EPYC).", "PBEsol single points in our DFT code, with a search for lower electronic states (96 atoms): 214 s on 8 vCPUs (Intel Xeon).", "the phases, bands and saddle relaxed again in LDA, in our DFT code, with steps from PET-MAD (96 atoms): 2,555 s on 8 vCPUs (Intel Xeon).", "tighter LDA relaxations of the phases in our DFT code (96 atoms): 154 s on 8 vCPUs (Intel Xeon).", "LDA single points in our DFT code, with a search for lower electronic states (96 atoms): 591 s on 8 vCPUs (Intel Xeon).", "HSE06 single points in our DFT code, with a search for lower electronic states (96 atoms): 9,253 s on 16 vCPUs (Intel Xeon).", "r²SCAN+rVV10 single points in our DFT code, with a search for lower electronic states and Berry phases (96 atoms): 2,468 s on 8 vCPUs (Intel Xeon).", "r²SCAN single points in our DFT code, with a search for lower electronic states and Berry phases (96 atoms): 2,314 s on 8 vCPUs (Intel Xeon).", "PBEsol single points in our DFT code, with a search for lower electronic states and Berry phases (96 atoms): 415 s on 8 vCPUs (Intel Xeon).", "LDA single points in our DFT code, with a search for lower electronic states and Berry phases (96 atoms): 163 s on 8 vCPUs (AMD EPYC)."]}